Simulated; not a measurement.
{"material": "amorphous SiO₂/largely crystalline HfO₂ with an oxide layer of 50% Nd and 50% P", "family": "dipole layers between amorphous silica and largely crystalline hafnia", "design": {"dopant": "Nd", "codopant": "P", "share": 50}, "added_cations_1e14_per_cm2": {"Nd": 3.63, "P": 3.63}, "method": "Learned potentials made this structure. NEP89 quenched the two films, and PET-MAD relaxed them, and then, with every mass set to 25 u, melted the middle of the stack at 5000 K, held it at 3200 K for 4.5 ps, cooled it to 1400 K in 9 ps and then to 100 K, and relaxed it. r²SCAN in our DFT code at 500 eV (PAW, Γ point, dipole correction) then relaxed it for up to 12 steps, towards 0.12 eV/Å. Atoms tagged 0 stayed where the potentials put them, and those tagged 2 moved as one body. The undoped stacks' and crystalline oxides' values were calculated beforehand in our DFT code, with the same PAW files. A threshold shift is the vacuum step of a blank, which is the same stack with a layer of HfO₂, less this stack's. The learned potential is poor for open 4f shells, so it melted La in place of Nd, and only the DFT relaxation tells the two apart. There Nd is trivalent, with its 4f electrons held in the core, so their levels are left out of the gap. In trials with P alone, no chain of bonds joined the silica to the hafnia in 3 of 16 cells. The shift of such a cell is that of two separate faces with the oxide between them, and not of a bonded gate stack.", "check_against_measurements": "This method missed its check: for six elements, differences between mean shifts were 0.32 V off, where 0.25 was allowed and predicting no change gives 0.44. That supports a large change's direction, and not its size. The other quantities are unchecked. No measured shift was compared for Nd. No measured shift was compared for P.", "limits": "There is no silicon channel, gate metal or fixed charge, and the layer was put at the interface by hand. The potentials have no explicit long-range electrostatics. PET-MAD's energies favour large dipoles more than r²SCAN's do, so it probably exaggerates differences between layers. The slab's free faces can set its gap. The melt's height is fixed by an assumed volume for each oxide, which the added thickness mostly repeats.", "note": "This is one small glass. Its step scatters from glass to glass by 0.6 to 1.2 V, depending on the layer, so only the mean of many is a prediction. A state's shares are as our DFT code divides it among the atoms, and another division would give other shares.", "caution": "Some of these results are doubtful; see the notes after them.", "zero_of_the_shifts": "The blank only adds HfO₂ to HfO₂, which should shift nothing, yet its vacuum step lies 0.26 ± 0.05 V from that of the stack with no layer, for an unknown cause. So the zero of these shifts is unsure by about that much, and those from the blank were mostly more negative than the measured ones.", "threshold_shift_of_all_cells_V": {"mean": -0.519, "standard_error": 0.081, "cells": 128, "mean_from_the_stack_with_no_layer": -0.254}, "r2SCAN": {"vacuum_step_hafnia_less_silica_eV": -1.236, "slab_gap_eV": 4.451, "highest_filled_state_shares": {"O": 0.95, "Si": 0.0, "Hf": 0.05, "Nd": 0.0, "P": 0.0}, "lowest_empty_state_shares": {"O": 0.45, "Si": 0.0, "Hf": 0.43, "Nd": 0.12, "P": 0.01}, "threshold_shift_V": -0.352, "largest_force_left_eV_per_angstrom": 0.225, "dopants": {"Nd": {"effective_coordination_number": 5.25, "oxygen_bond_angstrom": 2.358, "share_of_its_oxygens_on_Si": 0.05, "share_of_its_oxygens_on_Hf": 0.75}, "P": {"effective_coordination_number": 3.96, "oxygen_bond_angstrom": 1.542, "share_of_its_oxygens_on_Si": 0.19, "share_of_its_oxygens_on_Hf": 0.56}}, "Si_O_Si_bridges": 44, "oxygens_on_one_Si": 8, "O_O_bonds": 0}, "structure_from_the_learned_potentials": {"cell_angstrom": [10.5, 10.5, 30.0], "elements": "O Si O O Si O O O O O O O Si Si O O Si Si O O Si O O O O O O Si Si O Si Si O Si Si Si O Si O O O Si Si O O O O O Si Si O O Si Si O O O O O O Si O O O O Si O O O O Si O O O O Hf O O Hf O O O O O O O Hf O O O O O O Hf O O O O Hf O O O Hf Hf O O Hf Hf O O O O O O O O Hf O Hf O Hf Hf O Hf O Hf O Hf O Hf Hf O Hf O O Hf O Hf Hf O O Hf O Hf O O O Nd O Nd O P O O O O P O Nd O O O P O P Nd O O", "tags": "111010100010011100000100100111111011000101011111000100100001010010110010122222112211112221212122112212111122211111121222122221212111212122211211111111111111111111111111", "positions_angstrom": [[2.997, 4.478, 10.744], [2.21, 7.972, 12.1], [8.084, 5.364, 11.661], [10.174, 3.996, 5.336], [4.148, 0.862, 10.628], [6.128, 1.006, 5.814], [5.654, 1.339, 10.323], [4.032, 7.667, 8.437], [0.287, 7.834, 7.652], [8.171, 8.088, 8.001], [3.621, 0.814, 12.186], [9.475, 1.37, 5.727], [5.433, 10.312, 6.708], [3.648, 3.566, 9.497], [9.856, 8.643, 10.009], [9.968, 0.506, 11.207], [9.619, 8.668, 8.401], [2.504, 10.096, 6.97], [2.319, 4.42, 5.714], [2.261, 8.677, 6.167], [0.765, 8.012, 6.107], [6.942, 7.057, 10.071], [1.303, 0.606, 6.597], [10.314, 9.224, 5.496], [6.764, 7.589, 12.694], [5.412, 8.695, 6.39], [7.575, 3.194, 5.638], [0.873, 5.431, 13.536], [3.73, 10.218, 13.415], [5.162, 3.821, 10.125], [6.85, 6.441, 11.573], [8.565, 1.326, 11.136], [10.077, 4.252, 9.987], [4.936, 7.294, 7.133], [4.492, 4.528, 11.45], [9.319, 4.303, 11.436], [6.409, 2.52, 7.94], [6.594, 1.3, 9.001], [6.242, 6.45, 7.58], [8.731, 2.825, 11.687], [8.523, 5.543, 8.56], [10.089, 9.402, 11.451], [10.264, 0.127, 6.381], [8.089, 1.318, 9.578], [0.016, 4.617, 12.453], [2.701, 0.07, 14.668], [5.352, 5.82, 11.751], [3.413, 8.69, 12.946], [9.132, 2.937, 6.044], [0.816, 5.0, 5.968], [6.099, 10.469, 8.191], [2.62, 7.754, 10.539], [6.217, 2.586, 6.315], [9.75, 4.507, 8.433], [1.795, 6.576, 12.803], [9.269, 3.171, 7.648], [0.504, 5.069, 7.566], [4.152, 6.164, 6.256], [0.719, 6.55, 5.404], [4.239, 9.766, 10.291], [3.755, 4.588, 6.487], [4.375, 3.683, 12.858], [2.544, 9.824, 8.562], [3.454, 4.271, 8.051], [9.056, 8.931, 12.58], [7.463, 6.754, 8.573], [3.279, 1.968, 9.729], [7.465, 0.534, 12.008], [3.888, 0.28, 6.567], [4.923, 3.544, 5.988], [3.342, 8.714, 9.454], [9.679, 10.195, 7.844], [3.767, 3.128, 18.671], [2.953, 2.544, 22.644], [0.227, 2.536, 22.839], [4.357, 7.786, 23.134], [2.985, 0.787, 24.595], [8.237, 0.788, 24.596], [7.23, 9.465, 13.104], [6.701, 10.401, 19.39], [0.221, 6.032, 22.843], [8.231, 4.287, 24.61], [8.973, 5.254, 18.75], [7.764, 2.203, 16.174], [3.967, 0.898, 20.929], [2.218, 8.938, 16.608], [9.604, 4.283, 23.134], [2.981, 4.284, 24.605], [0.546, 0.781, 24.654], [9.487, 4.333, 21.057], [2.944, 6.03, 22.647], [1.252, 5.018, 17.874], [8.194, 6.03, 22.649], [8.01, 3.696, 17.421], [8.204, 2.546, 22.649], [0.228, 9.531, 22.835], [2.023, 7.488, 19.341], [7.118, 7.617, 20.018], [1.695, 2.535, 24.227], [8.234, 7.784, 24.6], [6.75, 4.576, 20.497], [5.792, 7.79, 24.664], [5.325, 4.39, 19.055], [8.261, 9.13, 20.405], [9.303, 0.676, 20.9], [4.223, 4.285, 20.971], [4.357, 4.287, 23.134], [6.946, 2.538, 24.231], [5.473, 9.535, 22.842], [4.428, 9.511, 18.762], [1.22, 2.376, 19.444], [8.162, 7.018, 15.647], [9.475, 7.687, 21.014], [1.734, 4.567, 20.566], [9.332, 9.681, 18.703], [0.542, 7.784, 24.659], [0.124, 4.167, 19.381], [5.797, 0.787, 24.657], [9.609, 7.782, 23.131], [5.79, 4.287, 24.663], [8.174, 5.967, 20.491], [4.363, 0.789, 23.13], [2.982, 7.784, 24.602], [6.941, 6.036, 24.234], [5.478, 2.539, 22.841], [10.484, 0.762, 19.297], [5.47, 6.038, 22.848], [3.231, 9.557, 20.409], [2.951, 9.534, 22.646], [6.292, 1.241, 15.358], [3.054, 6.151, 20.453], [10.391, 7.061, 16.649], [1.694, 9.531, 24.227], [1.465, 10.22, 19.971], [8.203, 9.534, 22.647], [2.93, 2.74, 20.452], [0.54, 4.282, 24.66], [9.614, 0.783, 23.129], [6.944, 9.536, 24.228], [6.567, 2.81, 18.556], [4.046, 7.823, 21.088], [1.69, 6.031, 24.231], [4.249, 6.048, 18.85], [1.853, 6.954, 17.415], [1.048, 9.082, 12.047], [5.577, 0.533, 17.148], [6.457, 2.676, 13.826], [7.394, 2.214, 20.495], [10.184, 6.318, 14.323], [2.476, 3.527, 16.432], [5.261, 10.287, 13.956], [5.797, 9.923, 18.196], [3.257, 6.14, 16.339], [1.623, 4.482, 14.57], [1.777, 0.984, 16.815], [5.609, 4.991, 14.619], [9.468, 6.215, 15.692], [9.26, 4.769, 16.079], [5.47, 6.705, 16.295], [0.323, 10.007, 15.407], [6.474, 8.758, 17.445], [4.545, 2.758, 15.248], [5.286, 3.602, 14.14], [9.315, 2.562, 18.695], [1.743, 10.242, 15.91], [8.935, 9.176, 16.463], [7.575, 10.202, 14.934], [6.451, 5.066, 17.436]]}, "structure_after_r2SCAN": {"cell_angstrom": [10.5, 10.5, 30.0], "elements": "O Si O O Si O O O O O O O Si Si O O Si Si O O Si O O O O O O Si Si O Si Si O Si Si Si O Si O O O Si Si O O O O O Si Si O O Si Si O O O O O O Si O O O O Si O O O O Si O O O O Hf O O Hf O O O O O O O Hf O O O O O O Hf O O O O Hf O O O Hf Hf O O Hf Hf O O O O O O O O Hf O Hf O Hf Hf O Hf O Hf O Hf O Hf Hf O Hf O O Hf O Hf Hf O O Hf O Hf O O O Nd O Nd O P O O O O P O Nd O O O P O P Nd O O", "tags": "111010100010011100000100100111111011000101011111000100100001010010110010122222112211112221212122112212111122211111121222122221212111212122211211111111111111111111111111", "positions_angstrom": [[3.097, 4.472, 10.802], [2.345, 8.086, 12.101], [8.164, 5.357, 11.659], [10.174, 3.996, 5.336], [4.186, 0.919, 10.628], [6.128, 1.006, 5.814], [5.696, 1.385, 10.339], [4.032, 7.667, 8.437], [0.287, 7.834, 7.652], [8.171, 8.088, 8.001], [3.707, 0.907, 12.194], [9.475, 1.37, 5.727], [5.433, 10.312, 6.708], [3.698, 3.602, 9.502], [9.904, 8.623, 9.993], [10.042, 0.515, 11.107], [9.619, 8.668, 8.401], [2.504, 10.096, 6.97], [2.319, 4.42, 5.714], [2.261, 8.677, 6.167], [0.765, 8.012, 6.107], [6.991, 7.074, 10.078], [1.303, 0.606, 6.597], [10.314, 9.224, 5.496], [6.884, 7.582, 12.696], [5.412, 8.695, 6.39], [7.575, 3.194, 5.638], [1.059, 5.513, 13.404], [3.911, 10.354, 13.434], [5.24, 3.873, 10.059], [6.94, 6.444, 11.573], [8.645, 1.342, 11.08], [10.132, 4.269, 9.966], [4.936, 7.294, 7.133], [4.622, 4.538, 11.431], [9.415, 4.315, 11.429], [6.409, 2.52, 7.94], [6.594, 1.3, 9.001], [6.242, 6.45, 7.58], [8.863, 2.824, 11.661], [8.523, 5.543, 8.56], [10.184, 9.424, 11.395], [10.264, 0.127, 6.381], [8.103, 1.334, 9.546], [0.15, 4.662, 12.396], [2.984, 0.3, 14.756], [5.428, 5.86, 11.732], [3.485, 8.842, 13.003], [9.132, 2.937, 6.044], [0.816, 5.0, 5.968], [6.099, 10.469, 8.191], [2.755, 7.802, 10.563], [6.217, 2.586, 6.315], [9.75, 4.507, 8.433], [2.005, 6.647, 12.727], [9.269, 3.171, 7.648], [0.504, 5.069, 7.566], [4.152, 6.164, 6.256], [0.719, 6.55, 5.404], [4.276, 9.833, 10.269], [3.755, 4.588, 6.487], [4.67, 3.669, 12.827], [2.544, 9.824, 8.562], [3.454, 4.271, 8.051], [9.175, 8.937, 12.533], [7.463, 6.754, 8.573], [3.324, 2.009, 9.716], [7.556, 0.561, 11.974], [3.888, 0.28, 6.567], [4.923, 3.544, 5.988], [3.396, 8.755, 9.443], [9.679, 10.195, 7.844], [4.335, 3.2, 18.443], [3.653, 2.601, 22.427], [0.928, 2.593, 22.622], [5.058, 7.842, 22.917], [3.686, 0.844, 24.378], [8.937, 0.845, 24.379], [7.357, 9.463, 13.036], [7.351, 10.451, 19.193], [0.921, 6.089, 22.626], [8.931, 4.344, 24.393], [9.568, 5.233, 18.559], [8.339, 2.156, 15.941], [4.607, 0.973, 20.728], [2.508, 8.91, 16.408], [10.304, 4.34, 22.918], [3.681, 4.341, 24.388], [1.247, 0.838, 24.437], [10.129, 4.315, 20.841], [3.645, 6.087, 22.43], [1.659, 5.002, 17.57], [8.895, 6.087, 22.432], [8.631, 3.641, 17.179], [8.904, 2.603, 22.432], [0.928, 9.588, 22.618], [2.628, 7.316, 19.05], [7.806, 7.682, 19.793], [2.395, 2.592, 24.01], [8.934, 7.84, 24.383], [7.429, 4.602, 20.317], [6.493, 7.847, 24.447], [6.016, 4.308, 18.88], [8.977, 9.213, 20.184], [10.036, 0.668, 20.617], [4.897, 4.332, 20.756], [5.057, 4.344, 22.917], [7.646, 2.595, 24.014], [6.174, 9.592, 22.626], [5.023, 9.601, 18.586], [1.796, 2.349, 19.477], [8.414, 7.078, 15.538], [10.158, 7.743, 20.79], [2.422, 4.642, 20.274], [9.952, 9.679, 18.416], [1.243, 7.841, 24.442], [0.765, 4.16, 19.186], [6.497, 0.844, 24.44], [10.309, 7.838, 22.914], [6.49, 4.344, 24.446], [8.808, 6.032, 20.269], [5.063, 0.846, 22.914], [3.682, 7.84, 24.385], [7.641, 6.093, 24.018], [6.178, 2.596, 22.624], [11.271, 0.702, 18.876], [6.171, 6.095, 22.631], [3.899, 9.649, 20.261], [3.652, 9.591, 22.429], [6.751, 1.337, 15.199], [3.806, 6.184, 20.2], [10.661, 7.118, 16.489], [2.394, 9.588, 24.01], [2.123, 10.097, 19.688], [8.904, 9.591, 22.43], [3.575, 2.804, 20.253], [1.24, 4.339, 24.444], [10.314, 0.84, 22.912], [7.644, 9.592, 24.012], [7.248, 2.772, 18.4], [4.695, 7.882, 20.856], [2.39, 6.088, 24.014], [5.1, 6.086, 18.649], [2.181, 6.969, 17.191], [1.156, 9.158, 11.985], [6.152, 0.641, 17.016], [6.885, 2.877, 13.734], [8.413, 2.367, 20.236], [10.412, 6.49, 14.137], [3.071, 3.878, 16.149], [5.469, 10.392, 13.888], [6.392, 10.018, 18.042], [3.69, 6.146, 16.27], [1.862, 4.611, 14.433], [1.801, 0.803, 16.94], [5.824, 5.104, 14.567], [9.739, 6.308, 15.509], [9.609, 4.836, 15.79], [5.968, 6.704, 16.422], [0.613, 9.987, 15.168], [6.994, 8.824, 17.263], [4.985, 2.785, 15.173], [5.649, 3.699, 14.067], [10.022, 2.575, 18.395], [1.954, 10.226, 15.827], [9.267, 9.186, 16.291], [7.85, 10.184, 14.815], [7.045, 4.95, 17.191]]}, "notes_on_the_results": {"known_limit": "Where our DFT code holds a lanthanide's 4f shell in the core, it uses pslibrary's PAW files with an added f projector. That projector was set by agreement with VASP, so a repeat in VASP isn't wholly independent. "}, "run_times": ["melt and quench of 2 cells with the learned potential PET-MAD, 64 runs (168 atoms): 2,090 to 5,038 s each on 4 vCPUs (AMD EPYC, Intel Xeon).", "r²SCAN relaxation in our DFT code, 128 runs (168 atoms): 156 to 801 s each on 16 vCPUs (AMD EPYC, Intel Xeon).", "HSE06 single point in our DFT code, 4 runs (168 atoms): 459 to 855 s each on 16 vCPUs (AMD EPYC, Intel Xeon)."]}